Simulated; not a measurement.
{"formula": "BaNbO3", "space_group": "P6_3/mmc", "property": "elastic stiffness", "method": {"name": "r²SCAN, from the stresses under strains of about 1% with the atoms relaxed, at 0 K", "program": "dft", "known_error": "In our tests of r²SCAN on semiconductors and insulators without moments, the bulk modulus was typically 6% from the measured one (167 crystals), and the shear modulus 4%, mostly too high (57)."}, "notes": ["The constants are the independent ones, in Voigt's notation, with x along a and y in the plane of a and b.", "The first three moduli are a polycrystal's, as Hill's means of Reuss's and Voigt's bounds, and they give the sound speeds and the Debye temperature. The hydrostatic bulk modulus is a single crystal's, in the limit of zero pressure. The minimum conductivity is Cahill's estimate of what vibrations alone would carry in the same solid fully disordered, at high temperature, and isn't the crystal's.", "An elastically stable crystal can still have unstable vibrations."], "caution": "The crystal's structure or ground state is in some doubt; see the notes after the results.", "values": {"bulk_modulus_GPa": 132, "shear_modulus_GPa": 62.9, "young_modulus_GPa": 163, "poisson_ratio": 0.29, "elastically_stable": true, "elastic_constants_GPa": {"C11": 210, "C12": 78.6, "C13": 82.9, "C33": 294, "C44": 50.1}, "density_g_per_cm3": 6.35, "hydrostatic_bulk_modulus_GPa": 131, "bulk_modulus_bounds_GPa": [131, 134], "shear_modulus_bounds_GPa": [61.3, 64.6], "universal_anisotropy_index": 0.3, "bulk_over_shear_modulus": 2.1, "young_moduli_along_x_y_z_GPa": [171, 171, 247], "linear_compressibilities_along_x_y_z_per_TPa": [2.97, 2.97, 1.73], "longitudinal_sound_speed_km_per_s": 5.83, "transverse_sound_speed_km_per_s": 3.15, "mean_sound_speed_km_per_s": 3.51, "debye_temperature_K": 429, "minimum_lattice_thermal_conductivity_W_per_m_K": 1.1}, "structure": {"cell": {"a": 5.976, "c": 9.415}, "sites": [["Ba", "2a", 0, 0, 0], ["Ba", "2c", "1/3", "2/3", 0.25], ["Nb", "4f", "1/3", "2/3", 0.6188], ["O", "6g", 0.5, 0, 0], ["O", "6h", 0.8264, 0.6528, 0.25]], "relaxed_in": "r²SCAN", "starting_structure": "a calculated one from the Open Quantum Materials Database"}, "ground_state": {"method": "r²SCAN", "program": "dft", "energy_above_hull_meV_per_atom": 79, "magnetic_order": "none"}, "notes_on_the_results": {"notes": ["The remaining notes are on the crystal's structure and ground state.", "The crystal lies 79 meV per atom above another structure of this formula, one from the Materials Project in space group Pm-3m.", "In r²SCAN, a gap as narrow as this crystal's is often half the real one, or less."]}, "run_times": {"this_property": ["r²SCAN relaxation in a fixed cell for the elastic constants, 4 runs (20 atoms, 1,152 k-points): from 54 s (4 steps) to 4.6 min (5 steps) on 16 vCPUs (AMD EPYC), summing to 11 min."]}}